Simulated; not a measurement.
{"property": "adsorption energy", "adsorbate": "WF6", "adsorbate_name": "tungsten hexafluoride", "adsorbate_formula": "F6W", "surface": "a free monolayer of WS₂", "series": ["Adsorption of compounds of W on a free monolayer of WS₂, changing the ligands", "Adsorption of the compounds MF6 on a free monolayer of WS₂, changing the central atom M", "Adsorption of WF6 on layered materials, changing the material"], "definition": "The energy of the slab with one adsorbate, less those of the relaxed clean slab and the free adsorbate, so that a negative one means binding. It has no zero-point, thermal or spin–orbit term.", "method": "Plane-wave PAW DFT in our DFT code, with a dipole correction and Gaussian smearing of 0.01 eV, extrapolated to none. r²SCAN+rVV10 relaxed the slabs at a cutoff of 570 eV with a shifted 2×2 mesh. rev-vdW-DF2, RPBE-D3, HSE06-D3 and ωB97M-V are self-consistent single points on those structures, at 510 eV (570 for ωB97M-V). D3 is the dftd3 library's, with zero damping for RPBE and Becke–Johnson damping for HSE06. VASP 6.6.1 repeated the main single points at 600 eV, from two starts of the spins and with a free moment. The free adsorbate is in a box, at Γ. Our DFT code's cutoffs are the middle of a smooth edge, and its single points have its search for lower electronic states. The slab's runs have no spin, and that with the adsorbate was tested for a magnetic state.", "slab": "The sheet has the bulk crystal's lattice, and one atom is held so that it can't drift. Its cell has 32 S and 16 W, and one adsorbate on one side, which is 0.72 per nm².", "search": "The learned potential PET-MAD with D3 and another learned potential proposed poses from 240 starts and 48 further moves. DFT took a few steps in 10 trials, and went on to relax 4. The search was for the whole molecule, and didn't look for its reactions, whose products may lie much lower. Starts were put in contact, so a barrier may lie between the gas and a structure here.", "known_errors": "Against 9 measured energies of hydrocarbons, N₂ and CO on graphite or graphene, r²SCAN+rVV10 passed our check. It missed them by 0.01 eV on average (3% of their mean), and changes between like cases by 0.02 eV (7%). The other methods' errors in the energies were 6% in rev-vdW-DF2 and 6% in RPBE-D3. None of those adsorbates had F or W, so this case counts as unchecked. In 76 adsorptions of molecules on silicon and, less often, its oxide and nitride, mostly weak ones, the mean differences from our values corrected to CCSD(T) were 8% (0.05 eV) for r²SCAN+rVV10, 10% for rev-vdW-DF2, 12% for ωB97M-V, 15% for RPBE-D3 and 17% for HSE06-D3. In 70 random cases, two searches that were at least as thorough as this one differed by over 0.05 eV in five (by up to 1.2 eV, or about 50%), and in a sixth only one of them found a minimum with the molecule whole. So a lower structure is missed in a few per cent or more. In 25 cases, 1.3 to 2 times the area moved the energy by 0.02 eV on average (1%), and 0.19 at most. In 27 cases on nine crystalline faces, a slab half as thick again moved it by 0.01 eV on average (1%) and 0.08 at most, but on rutile TiO₂(110) the thickness moved it by up to 0.3 eV (12%).", "adsorption_energy_eV": {"r²SCAN+rVV10": -0.29, "rev-vdW-DF2": -0.23, "RPBE-D3": -0.32, "HSE06-D3": -0.46, "ωB97M-V": -0.31, "r²SCAN+rVV10 in VASP": -0.29}, "agreement": "The 5 functionals agree on the sign. They span 0.23 eV, or 79% of r²SCAN+rVV10's value.", "in_r²SCAN+rVV10": {"geometry": {"about": "A bond here is a distance within 0.4 Å of the sum of two covalent radii, or 0.3 Å with H.", "binding": "No atom of it is within bonding distance of the surface, and it has no ordinary hydrogen bond.", "pair_that_comes_nearest_to_a_bond_ang": {"adsorbate W to surface S": 4.3}, "height_of_its_lowest_F_over_the_outermost_S_ang": 2.83, "its_most_changed_bonds_free_and_adsorbed_ang": {"W–F": [[1.838, 1.84], [1.838, 1.84], [1.838, 1.84], [1.838, 1.838]]}, "largest_move_in_the_slab_but_for_H_ang": {"S": 0.01}, "shortest_distance_to_its_periodic_images_ang": 10.08}, "parts_of_the_energy_eV": {"straining_the_slab": 0.0, "straining_the_adsorbate": 0.0, "joining_the_two_in_those_shapes": -0.29}, "rVV10's_term_within_the_whole_eV": -0.23, "bader_charges_e": {"net_on_the_adsorbate's_atoms": -0.04}, "dipole_of_the_free_adsorbate_debye": 0.0, "shift_of_the_vacuum_level_on_adsorption_eV": 0.0, "structure": {"about": "In Å, from the slab's nearest atom, with z along the outward normal.", "cell_ang": [[12.682, 0.0, 0.0], [-6.341, 10.983, 0.0], [0.0, 0.0, 24.0]], "adsorbate": ["W 0.01 1.80 3.90", "F 0.03 0.29 4.96", "F 0.00 3.31 2.85", "F 1.32 1.06 2.83", "F 1.31 2.55 4.97", "F -1.28 1.04 2.84", "F -1.29 2.53 4.97"], "nearest_atoms_of_the_slab": ["S 0.00 0.00 0.00", "S 1.59 2.75 0.00", "S -1.59 2.75 0.00", "S 3.17 0.00 0.00", "S -3.17 0.00 0.01", "S 0.00 5.49 0.01", "W 1.59 0.92 -1.56", "W -1.59 0.92 -1.56", "W 0.00 3.66 -1.56", "S -1.59 -2.74 0.00"]}}, "orbital_levels_from_the_vacuum_eV": {"about": "A thin slab's edges differ from a thick crystal's, and may be those of either face. An empty level within 1.2 eV of the vacuum is left out.", "r²SCAN+rVV10": {"clean_slab_over_the_whole_zone": {"highest_filled": -5.95, "lowest_empty": -3.98}, "free_adsorbate": {"highest_filled": -11.17, "lowest_empty": -5.23}, "clean_slab_on_the_mesh": {"highest_filled": -6.01, "lowest_empty": -3.9}, "with_the_adsorbate_on_the_mesh": {"highest_filled": -6.0, "lowest_empty": -5.25, "shares_of_those_on_the_adsorbate": [0.01, 0.99]}}, "HSE06": {"clean_slab_over_the_whole_zone": {"highest_filled": -6.12, "lowest_empty": -3.79}, "free_adsorbate": {"highest_filled": -12.37, "lowest_empty": -4.98}, "clean_slab_on_the_mesh": {"highest_filled": -6.19, "lowest_empty": -3.69}, "with_the_adsorbate_on_the_mesh": {"highest_filled": -6.18, "lowest_empty": -5.0, "shares_of_those_on_the_adsorbate": [0.0, 1.0]}}}, "runs_below": "They are those on the slab with its adsorbate, and any that ran out of memory. The references' had like inputs, and are left out with their warnings. The first steps were stopped after six on purpose, which our DFT code can call a failure.", "run_times": ["relaxations with a learned potential, and not DFT (55 atoms): 25 s on one shared H100.", "search for poses with the learned potential PET-MAD-S 1.6.0 and D3 (55 atoms): 336 s on 16 vCPUs (AMD EPYC).", "r²SCAN+rVV10 first steps from several poses in our DFT code, 3 runs (55 atoms): 183 to 368 s each on 8 vCPUs (AMD EPYC).", "r²SCAN+rVV10 relaxation in our DFT code, 2 runs (55 atoms): 30 to 32 s each on 8 vCPUs (AMD EPYC).", "r²SCAN+rVV10 single point in our DFT code, 2 runs (55 atoms): 502 to 676 s each on 8 vCPUs (AMD EPYC).", "rev-vdW-DF2 and RPBE single points in our DFT code (55 atoms): 68 s on 8 vCPUs (Intel Xeon).", "HSE06 single point in our DFT code (55 atoms): 16 s on one H200.", "ωB97M-V single point in our DFT code (55 atoms): 36 s on one H200."]}